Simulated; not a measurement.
{"formula": "Y2VPt3Ge4", "space_group": "P-4m2", "property": "relaxed structure and formation energy", "method": {"name": "r²SCAN", "program": "dft", "known_error": "On magnetic metals in our tests, it missed measured formation enthalpies by 0.08 eV per atom and volumes by 2% on average. Its competing phases and elements may have used any of our builds. Put on one zero, their energies agreed within 0.13 meV per atom in nine of ten, but about one magnetic run in fifty ended in another state."}, "notes": ["A learned potential took the relaxation's first steps, and DFT finished it. No distortion of lower symmetry was looked for, except any that an order of spins or orbitals brings, so the crystal may be unstable against one.", "The values with spin–orbit coupling rest on a further run, with no atom moved and the spins started along c. All the others leave it out.", "The hull is built from a list of measured and predicted phases of these elements, in the same method. Most of those were relaxed by a learned potential and then loosely by DFT, which in a few left the potential's cell as it was.", "In our tests the cohesive energies of 22 transition metals missed by 0.4 eV per atom on average, and a compound carries its elements' errors in proportion.", "The states at the Fermi level are averaged over about 0.1 eV.", "A label such as Pt1 counts that element's sites, in the structure's order.", "Our list of phases has no other structure of this formula, so none was compared.", "r²SCAN can give a metal moments that are too large, or that the real one lacks, and can choose the wrong order."], "values": {"formation_energy_eV_per_atom": -0.879, "energy_above_hull_meV_per_atom": 36, "cohesive_energy_eV_per_atom": 5.43, "band_gap_eV": 0.0, "states_at_fermi_level_per_eV_per_atom": 0.31, "unenhanced_sommerfeld_coefficient_mJ_per_K2_per_mol_of_atoms": 0.72, "density_g_per_cm3": 9.95, "volume_Å3_per_atom": 18.43, "magnetic_order": "antiferromagnetic", "kind_of_order_is_decided_in_this_method": true, "net_moment_μB_per_formula_unit": 0.0, "formation_energy_with_spin_orbit_eV_per_atom": -0.869, "band_gap_with_spin_orbit_eV": 0.0, "states_at_fermi_level_with_spin_orbit_per_eV_per_atom": 0.3, "dimensions_of_bonding": 3, "is_polar": false, "nearest_neighbours_Å": {"Pt–Ge": 2.45, "V–Ge": 2.54, "Y–Ge": 3.17}, "neighbours": {"Y": "8 Ge (4 at 3.17 and 4 at 3.40 Å), 6 Pt (4 at 3.20 and 2 at 3.36 Å) and 2 V at 3.36 Å", "V": "4 Ge at 2.54 Å, 4 Pt at 2.94 Å and 4 Y at 3.36 Å", "Pt1": "4 Ge at 2.54 Å, 4 V at 2.94 Å and 4 Y at 3.36 Å", "Pt2": "5 Ge (1 at 2.45 and 4 at 2.51 Å) and 4 Y at 3.20 Å", "Ge1 and Ge2": "4 Pt at 2.51 Å, 4 Ge at 2.94 Å and 4 Y at 3.40 Å [distorted cuboctahedron]", "Ge3": "3 Pt (1 at 2.45 and 2 at 2.54 Å), 2 V at 2.54 Å and 4 Y at 3.17 Å"}, "lowest_mixture_of_other_formulas": [{"formula": "YPt2Ge2", "space_group": "P2_1/c", "share_of_atoms": 0.4, "formation_energy_eV_per_atom": -0.951, "structure_is_by_analogy": true}, {"formula": "Y3Pt4Ge6", "space_group": "P2_1/m", "share_of_atoms": 0.26, "formation_energy_eV_per_atom": -0.942, "structure_is_from": "the Materials Project"}, {"formula": "YPtGe", "space_group": "Pmmn", "share_of_atoms": 0.18, "formation_energy_eV_per_atom": -1.237, "structure_is_by_analogy": true}, {"formula": "V5Ge3", "space_group": "I4/mcm", "share_of_atoms": 0.16, "formation_energy_eV_per_atom": -0.422, "structure_is_from": "the Materials Project"}], "energy_above_that_mixture_meV_per_atom": 36}, "structure": {"cell": {"a": 4.157, "c": 10.663}, "sites": [["Y", "2g", 0, 0.5, 0.2481], ["V", "1a", 0, 0, 0], ["Pt", "1b", 0.5, 0.5, 0], ["Pt", "2g", 0, 0.5, 0.6327], ["Ge", "1c", 0.5, 0.5, 0.5], ["Ge", "1d", 0, 0, 0.5], ["Ge", "2g", 0, 0.5, 0.8627]], "relaxed_in": "r²SCAN", "before_relaxation": {"source": "a calculated one from the Alexandria database", "space_group": "P-4m2", "cell": {"a": 4.147, "c": 10.89}, "sites": [["Y", "2g", 0, 0.5, 0.2461], ["V", "1a", 0, 0, 0], ["Pt", "1b", 0.5, 0.5, 0], ["Pt", "2g", 0, 0.5, 0.637], ["Ge", "1c", 0.5, 0.5, 0.5], ["Ge", "1d", 0, 0, 0.5], ["Ge", "2g", 0, 0.5, 0.8644]]}}, "notes_on_the_results": {"notes": ["The formation energy is relative to hcp Y (ferromagnetic in r²SCAN, unlike the real metal; the moments lower that metal by about 40 meV per Y atom), bcc V, fcc Pt and diamond Ge."]}, "run_times": {"relaxation_and_ground_state": ["The learned potential PET-OMat, first guess at the structure, which DFT may not use (10 atoms): 12 s on 4 vCPUs (Intel Xeon).", "r²SCAN single point, 4 runs (10 atoms): from 19 s (64 k-points, spin-polarised) to 38 s (256 k-points, spin-polarised, light settings) on 4 vCPUs (Intel Xeon), summing to 1.8 min.", "r²SCAN single point, 8 runs (spin-polarised): from 10 s (20 atoms, 128 k-points, light settings) to 1.8 min (20 atoms, 243 k-points) on 16 vCPUs, summing to 4.5 min.", "r²SCAN relaxation, 2 runs (spin-polarised): 12 s (10 atoms, 196 k-points, 6 steps) and 22 s (20 atoms, 100 k-points, 4 steps) on 16 vCPUs (AMD EPYC).", "r²SCAN single point with band energies (20 atoms, 243 k-points, bands at 65 k-points, spin-polarised): 62 s on 16 vCPUs (Intel Xeon).", "r²SCAN single point with density of states (20 atoms, 75 k-points, 600-point k-mesh for the density of states, spin-polarised): 25 s on 16 vCPUs (AMD EPYC).", "r²SCAN+SOC single point with density of states (20 atoms, 75 k-points, 600-point k-mesh for the density of states): 92 s on 16 vCPUs (Intel Xeon).", "Together these used 2.3 vCPU-hours."]}}